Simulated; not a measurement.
{"step": "(EtCp)* → cyclo[C(CHCH3)CHCHCHCH]* + H*", "abbreviations": {"EtCp": "ethylcyclopentadienyl, C7H9"}, "face": "NiSi₂(111)", "about": "Part of a network of reactions for the thermal atomic layer deposition of NiSi2 on itself. The slab was cut from the crystal at rev-vdW-DF2's lattice (a = 5.437 Å), and is 10.9 Å thick, with its lowest 50% of atoms held and Si outermost. In rev-vdW-DF2 it had the lowest surface energy of 18 endings of 9 low-index faces that aren't polar, each in its smallest cell, at chemical potentials midway between those of the film's equilibria with its two neighbouring solids. In rev-vdW-DF2's tests of this slab with Cl, CO and an adatom, a finer k-mesh than the energies' moved an energy of adsorption by up to 0.02 eV (2.5%), a wider cell (where the site was the same) by 0.009 eV (1.1%), and more held layers by 0.01 eV (1.2%), where the percentages are of those energies' mean size.", "method": "Plane-wave PAW DFT in our DFT code. rev-vdW-DF2 made the structures and vibrations, from starts that learned potentials proposed, and r²SCAN+rVV10, optB88-vdW and RPBE are single points on those structures. optB88-vdW is close kin to rev-vdW-DF2, so their agreement shows little, and RPBE has no dispersion, so it binds large fragments too weakly. A star marks what is adsorbed. Each fragment is alone in its cell on a clean face, where a film that grows is crowded and rough. Energies are electronic, with no zero-point energy unless they say so. The slab is Ni36Si72, with its lowest 54 atoms held, in a cell of 1.15 nm² by 30 Å, with a dipole correction. Its k-mesh is 2×2 shifted for structures and 3×3 shifted for energies, which are extrapolated from a Gaussian smearing of 0.2 eV. Each energy had a search for lower electronic states. rev-vdW-DF2's also tested for a magnet, and the other methods have spin only where it found one. Wavenumbers are with the slab held still, so by the reduced mass the stretch of a bond to one of its atoms is too low, by up to about half where that atom is much the lighter. Reactants and products are each at their lowest found, and apart, from runs that aren't among those timed here. Atoms count as bonded within 1.22 times the sum of their covalent radii plus 0.1 Å, and hollows of different stacking aren't told apart.", "search": "The learned potential PET-MAD began 18 scans and 40 guesses with the bonds half made, and refined the lowest, which it also tried at 24 other places. Another learned potential climbed from 32 copies of the lowest tops. DFT tried 3 of the lowest paths, and a lower one may exist. Moves between sites and conformers are taken to be faster than the step. One calculator jumped between all these structures, which is the likely cause of any warning on its trajectory's energy.", "known_errors": ["Against 15 barriers of small molecules on Ru, Rh, Ir and NiAl, derived from measurements (three are those of functionals that match molecular beams, one of them RPBE), the mean absolute error was 0.41 eV (46% of the mean size) in rev-vdW-DF2, 0.50 (55%) in r²SCAN+rVV10, 0.35 (39%) in optB88-vdW and 0.16 (18%) in RPBE. On average rev-vdW-DF2 put the 7 from the gas 0.56 eV (77%) too low, the 5 splittings on the surface 0.29 eV (31%) too low and the 3 recombinations 0.28 eV (22%) too high. In rev-vdW-DF2, 29 differences between them of over 0.2 eV (0.87 on average) were 58% off, and 86% had the right sign. So rev-vdW-DF2 missed our pass mark (0.2 eV and 25%, with differences under 50% off and 85% right in sign). RPBE met it. Trends between faces are barely tested. No measured case had a halogen, a precursor or a large ligand, or was on Mo or a silicide.", "A random 162 steps were searched again on PET-MAD alone, about three times as hard and from another seed. In rev-vdW-DF2 its top was over 0.1 eV lower (about 14% of a typical barrier) in 24, and that much higher in 11. Only 10 of the lower ones were converged saddles that lead to the products, and those were at most 0.5 eV lower.", "As a test of the program alone, VASP made r²SCAN+rVV10 single points on the same structures for 1099 steps of smaller fragments without spin. Its barriers differed from our DFT code's by a mean 0.004 eV (0.6% of their mean size), and by at most 0.03."], "outcome": "The top is a saddle that was converged on DFT's forces, with a negative curvature along its mode. DFT relaxations from its two sides gave the structures before and after it. Those could stop at 0.05 eV/Å, so either may be a shelf and no true minimum.", "top_above_the_reactants_eV": {"rev-vdW-DF2": 0.75, "r²SCAN+rVV10": 0.72, "optB88-vdW": 0.8, "RPBE": 0.98, "range": "0.26 eV, 32% of their mean size (0.08 eV without RPBE)"}, "reaction_energy_eV": {"rev-vdW-DF2": -0.36, "r²SCAN+rVV10": -0.5, "optB88-vdW": -0.33, "RPBE": -0.09, "range": "0.41 eV, 128% of their mean size (0.17 eV without RPBE)", "signs": "agree"}, "rates": {"about": "By transition-state theory, at kT/h over the highest in free energy of the top and the two sides, with no tunnelling, diffusion or count of equivalent paths. Where two fragments meet, a constant is per site, and is to be multiplied by both coverages. The adsorbate's atoms vibrate harmonically on a rigid slab, with imaginary modes and those under 50 cm⁻¹ raised to that, which understates the entropy of what is loosely bound.", "°C": [200, 300, 400], "forward": {"rev-vdW-DF2_zero_point_change_to_the_top_eV": -0.17, "rev-vdW-DF2_prefactor_over_the_top_at_300_°C_per_s": "7.2e+11", "log10_rate_constant_per_s": {"rev-vdW-DF2": [5.7, 6.8, 7.6], "r²SCAN+rVV10": [5.9, 7.0, 7.7], "optB88-vdW": [5.1, 6.3, 7.2], "RPBE": [3.2, 4.7, 5.8], "range": [2.7, 2.3, 1.9], "range_without_RPBE": [0.8, 0.7, 0.5]}}, "backward": {"rev-vdW-DF2_zero_point_change_to_the_top_eV": -0.05, "rev-vdW-DF2_prefactor_over_the_top_at_300_°C_per_s": "1.0e+13", "log10_rate_constant_per_s": {"rev-vdW-DF2": [1.7, 3.7, 5.1], "r²SCAN+rVV10": [0.5, 2.7, 4.3], "optB88-vdW": [1.5, 3.5, 5.0], "RPBE": [2.1, 4.1, 5.4], "range": [1.6, 1.4, 1.1], "range_without_RPBE": [1.2, 1.0, 0.8]}}}, "in_rev-vdW-DF2": {"apart": {"(EtCp)*": "C to 1 Si", "cyclo[C(CHCH3)CHCHCHCH]*": "C to 1 Si (×3)", "H*": "H to 1 Si"}, "along_the_path": {"before": {"eV_against_the_top_on_the_structures_mesh": -0.59, "parting_C5–H7_Å": 1.11, "bonded": "C to 1 Si"}, "top": {"eV_against_the_top_on_the_structures_mesh": 0.0, "parting_C5–H7_Å": 1.56, "bonded": "H to 1 Si; C to 1 Si (×2)"}, "after": {"eV_against_the_top_on_the_structures_mesh": -0.18, "parting_C5–H7_Å": 2.3, "bonded": "H to 1 Si; C to 1 Si (×2)"}}, "at_the_top": {"bonds_to_the_slab_Å": {"H7–Si(s)": [1.59], "C9–Si(s)": [2.1], "C15–Si(s)": [2.1]}, "own_bonds_Å": {"C1–C5": 1.51, "C5–C8": 1.38, "C8–C9": 1.48, "C9–C11": 1.48, "C11–C13": 1.36, "C8–C15": 1.48, "C13–C15": 1.48}, "bader_charge_e": -1.07, "bader_charges_e": {"C1": 0.03, "C5": -0.03, "C8": -0.02, "C9": -0.41, "C11": -0.05, "C13": -0.05, "C15": -0.4}, "work_function_eV": {"clean": 4.74, "with_it": 4.05}, "largest_move_of_a_slab_atom_Å": 0.18, "wavenumbers_cm-1": "638i 82 101 111 152 162 207 231 248 287 452 455 573 607 621 705 756 787 829 890 899 916 940 964 980 1001 1007 1053 1084 1157 1204 1222 1300 1330 1348 1376 1431 1439 1508 1601 2926 2977 2993 3001 3009 3022 3093 3112", "structure_Å": "C1 0.00 0.00 3.25; H2 1.01 0.42 3.37; H3 -0.56 0.66 2.57; H4 -0.50 0.03 4.24; C5 0.06 -1.41 2.73; H6 0.89 -2.04 3.08; H7 0.90 -1.06 1.46; C8 -1.07 -2.09 2.30; C9 -2.42 -1.51 2.12; H10 -2.63 -0.56 2.64; C11 -3.31 -2.65 2.41; H12 -4.39 -2.56 2.54; C13 -2.61 -3.82 2.41; H14 -3.03 -4.82 2.54; C15 -1.18 -3.56 2.12; H16 -0.43 -4.17 2.64; Si(s) 1.18 -0.83 -0.08; Si(s) -2.64 -0.94 0.11; Si(s) -0.82 -4.07 0.11"}}, "run_times": ["a search for a fragment's poses with the learned potential PET-MAD (124 atoms): 821 s on 16 vCPUs (AMD EPYC).", "a search for a step's saddles with the learned potential PET-MAD (124 atoms): 1,905 s on 16 vCPUs (AMD EPYC).", "rev-vdW-DF2 search for a saddle and its ends in our DFT code, with the learned potential PET-MAD choosing the steps (124 atoms): 865 s on 16 vCPUs (AMD EPYC).", "rev-vdW-DF2 relaxation of a slab in our DFT code (108 atoms): 33 s on 16 vCPUs (AMD EPYC).", "rev-vdW-DF2 single point on a slab in our DFT code, with a search for lower electronic states, 3 runs (108 to 124 atoms): 26 to 429 s each on 16 vCPUs (AMD EPYC).", "r²SCAN+rVV10 single point on a slab in our DFT code, with a search for lower electronic states, 2 runs (108 to 124 atoms): 154 to 187 s each on 16 vCPUs (AMD EPYC).", "optB88-vdW single point on a slab in our DFT code, with a search for lower electronic states, 2 runs (108 to 124 atoms): 47 to 92 s each on 16 vCPUs (AMD EPYC).", "RPBE single point on a slab in our DFT code, with a search for lower electronic states, 2 runs (108 to 124 atoms): 34 to 76 s each on 16 vCPUs (AMD EPYC, Intel Xeon).", "searches for saddles and their ends with a learned potential, and not DFT (124 atoms): 17 s on one shared H100.", "rev-vdW-DF2 force constants of an adsorbate by finite differences in our DFT code, 3 runs (124 atoms): 505 to 1,680 s each on 16 vCPUs (AMD EPYC, Intel Xeon)."]}